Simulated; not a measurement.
{"formula": "Sc4Te5Se", "space_group": "C2/m", "property": "orbital make-up of the electronic states", "method": {"name": "r²SCAN+rVV10, with Löwdin's projections of the states", "program": "our DFT code", "known_error": "In our tests on 61 crystals, our DFT code and VASP agreed within 0.05 eV on a centre and 1 point on a share nine times in ten, but another choice of orbitals often changes a share by 10 to 60% of itself, and typically moves a centre by 0.1 eV, or by 0.3 for an early metal's d and 0.7 for a metal's p."}, "notes": ["Our DFT code projects the states on free atoms' orbitals, made orthogonal by Löwdin's method, and our own script averages over energy, so counts and shares are approximate.", "A shell's centre is the mean energy of the middle 80% of its filled states, over all its element's atoms, and its marks are the means around their 10% and 90% points. Its count includes its share of the bonds, so a formally empty shell has one too.", "Energies are from the Fermi level, and states are counted down to −17 eV. A shell may have gaps between its marks, so its centre is a mean and needn't be a level. Weight in a distant band can pull a mark far out, and the centre too.", "Densities of states are of both spins, and are converged to about 5%, except beside narrow peaks and in dips. Those at the Fermi level are averaged over about 0.1 eV, so beside a steep edge they take in its tail.", "The rest of the states lies in shells that aren't named, such as most elements' outer s, or in no orbital, as between the atoms. Most metals' empty p shells aren't projected on, so their neighbours' counts and shares take in part of that weight.", "The d shell of Sc is wide enough to take in part of the neighbours' states, so its weight in the filled states and at the Fermi level can be too high.", "These states are calculated without spin–orbit coupling, which would split Se 4p and Te 5p."], "structure": {"cell": {"a": 17.683, "b": 4.023, "c": 8.208, "beta": 102.94}, "sites": [["Sc", "4i", 0.1662, 0, 0.5882], ["Sc", "4i", 0.4974, 0, 0.2512], ["Te", "2a", 0, 0, 0], ["Te", "4i", 0.335, 0, 0.6698], ["Te", "4i", 0.3349, 0, 0.1662], ["Se", "2c", 0, 0, 0.5]], "relaxed_in": "r²SCAN+rVV10", "starting_structure": "a calculated one from the Alexandria database"}, "values": {"filled_shells": {"Sc 3d": {"electrons_per_atom": 1.7, "centre_eV": -2.57, "lower_mark_eV": null, "upper_mark_eV": -0.9}, "Te 5s": {"electrons_per_atom": 1.8, "centre_eV": -10.78, "lower_mark_eV": -11.5, "upper_mark_eV": -9.2}, "Te 5p": {"electrons_per_atom": 4.6, "centre_eV": -2.3, "lower_mark_eV": -4.0, "upper_mark_eV": -0.8}, "Se 4p": {"electrons_per_atom": 4.8, "centre_eV": -4.23, "lower_mark_eV": -5.1, "upper_mark_eV": -2.6}}, "states_at_the_fermi_level_per_eV_per_atom": 0.17, "mean_states_per_eV_per_atom_in_ranges_from_the_fermi_level": {"−1.5 to 0 eV": 0.57, "−0.3 to 0 eV": 0.25, "0 to 0.3 eV": 0.093, "0 to 1.5 eV": 0.4}, "shares_at_the_fermi_level_percent": {"Te 5p": 63, "Sc 3d": 31, "Se 4p": 2, "the rest": 3}, "states_at_the_fermi_level_per_eV_per_atom_of_its_element": {"Sc 3d": 0.13, "Te 5s": 0.002, "Te 5p": 0.21, "Se 4p": 0.033}}, "ground_state": {"method": "r²SCAN+rVV10", "program": "our DFT code", "energy_above_hull_meV_per_atom": 90, "magnetic_order": "none"}, "notes_on_the_results": {"notes": ["Part of Sc 3d lies far down, among the s bands, which pull its lower mark down to −7.3 eV, so that isn't given as a value.", "Within 1.5 eV of the Fermi level the density of states, per eV and atom and averaged over about 0.1 eV, is highest (1.32) at the upper end of that range. Within 1.5 eV of the Fermi level it is lowest (0.076) at +0.25 eV."]}, "run_times": {"this_property": ["Our DFT code, r²SCAN+rVV10 single point with density of states (10 atoms, 405 k-points, 2,601-point k-mesh for the density of states): 80 s on 16 vCPUs (AMD EPYC)."]}}